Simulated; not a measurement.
{"title": "A matched pair for the selective deposition of HfO₂: Hf(NMe₂)₄, with Si(nPr)(OMe)₃ as the inhibitor, on oxidised W and on HfO₂", "precursor": "Hf(NMe₂)₄ [tetrakis(dimethylamido)hafnium]", "inhibitor": "Si(nPr)(OMe)₃ [trimethoxy(propyl)silane]", "co-reactant": "H₂O [water]", "series": ["Selective deposition: Hf(NMe₂)₄ [tetrakis(dimethylamido)hafnium], after Si(nPr)(OMe)₃ [trimethoxy(propyl)silane], on two surfaces. The first is each member in turn, and the second is amorphous HfO₂ with 6.7 OH per nm²", "Selective deposition: Hf(NMe₂)₄ [tetrakis(dimethylamido)hafnium], after each inhibitor, on two surfaces. The first is amorphous WO₃ with 4.1 OH per nm² (a model of tungsten's native oxide), and the second is amorphous HfO₂ with 6.7 OH per nm²"], "method": "Plane-wave PAW DFT, on periodic slabs. Learned potentials quenched any glass and proposed the poses and paths, and r²SCAN+rVV10 refined the lowest, so it gives the structures, bond lengths and charges. The other functionals' energies are single points on those structures, with hybrids only where the slab has a gap. A lower pose or path may exist, and only a few sorts of first reaction were searched. On a layer those were up to three sorts at what is left of the surface, and one attack on the inhibitor.", "known_errors": "Such calculations failed our test of whether they predict a measured selectivity. A kinetic rule, which we fixed beforehand, turned their energies into a call of growth on one surface, on the other, or with no selectivity. It was right for 22 of 50 published cases (44%), where always saying “no selectivity” is right for 25. Of the 25 selective cases it got 6 and had 3 backwards, and it called 9 of the other 25 selective. Where all the functionals agreed it was right for 19 of 38. On 24 further cases it got 11, as does that same guess. This tests the slabs, the energies and that rule together, and says nothing of any one energy's accuracy. The simpler comparisons of rates that are given here weren't tested themselves, and neither they nor the methods' agreement should be read as a forecast of whether or where a film grows. Each surface is one small, ideal patch, which is taken to stay as it is. A rate is that of the most reactive site that was found, however scarce, so a face with few such sites can seem as reactive as one with many. Steps, grain boundaries, dirt, later reactions, the precursor's decomposition in the gas and the growth of nuclei are left out, so a ratio of first steps' rates isn't a film's selectivity. This method's transition states missed our check against measurements: r²SCAN+rVV10 put 18 of 19, mostly of small molecules on silicon and metals, lower against the gas than experiments do, and was off by 0.38 eV on average (76% of their mean size, or 3.7 decades in a rate at 250 °C), and rev-vdW-DF2 by 0.30 eV (59%). A second check judged r²SCAN+rVV10's mean errors by pass marks that we fixed beforehand. Its measurements are mostly of small molecules, and its desorptions mostly of weakly bound ones, near 200 K. The 55 free-energy barriers to desorption from metals were 22% off, mostly too high, which passes, but is no better than guessing one value for all (rev-vdW-DF2 was 30% off, mostly too low, and misses). Without Au and Ag r²SCAN+rVV10's error is 32%, which would miss. The 31 on bare oxides and graphite were 18% off, which passes (rev-vdW-DF2 was 29% off, and misses). The 20 prefactors of desorption were 1.5 decades off, mostly too high, which only just passes, but is no better than guessing one value for all. The 16 free-energy barriers to a first reaction on metals were 26% off, mostly too low, which misses (rev-vdW-DF2 was 26% off, mostly too low, and misses). The 14 free-energy barriers to a layer's decomposition on metals were 51% off, mostly too high, which misses, and is no better than guessing one value for all (rev-vdW-DF2 was 50% off, and misses). The worst was four times too high, in a perfect layer that left its fragments no free site, and 3 more layers gave no value. The 10 chances that a precursor reacts at a collision were 4.2 decades off, too high in 8, which misses, and is no better than guessing one value for all (rev-vdW-DF2 was 4.0 decades off, too high in 8, and misses). About half of those references are our estimates from the dose that saturates a face, whereas the calculation is for its best site. The 12 chances that H₂ or CH₄ reacts at a collision with a metal were 1.6 decades off, too high in 12, which passes (rev-vdW-DF2 was 1.0 decades off, too high in 10, and passes). The 43 full layers' densities were 27% off, which misses. On metals the outcome was right for 42 of 43 molecules that react on heating, and 18 of 27 that leave whole, which misses. Another 5 of its slowest cases hadn't ended. No rate was checked for a precursor of Mo, Ru or Hf, on a native oxide, or for any precursor on a layer.", "definitions": "Energies are electronic ones, in eV, with no zero-point term. A binding energy, a top and a reaction energy count from the surface and the molecule apart, and are negative where they lie lower. A reaction's top is its highest saddle, or what stands in for one, and its products may lie higher still. Its barrier is that top above the whole molecule's bound state, as it's given. No barrier was searched between that state and the gas or a path's start, so the desorption barrier is taken as the binding's size. A reaction's values are those of the site where its path was followed, and its product may lie lower at another. A table of the fastest reaction's rates takes each method's own fastest at each temperature. But on a layer each reaction's way in from the gas was followed too, and gives the top where it's the harder step. A layer's loss counts from the intact layer, with any co-reactant apart. It's that of one of the better-held molecules, so a weaker one may go sooner, and the last ones later. A method that has no value for it is given r²SCAN+rVV10's in the fates. Those and the uptakes are a freshly dosed layer's, before any co-reactant. A star marks what is bound to the surface, and ·H a molecule or ligand that has taken up a hydrogen.", "rates": {"about": "Rates are by transition-state theory, from each named method's energies on r²SCAN+rVV10's structures, with a value for each temperature. The spread is the range of the methods' logarithms. rev-vdW-DF2 and optB88-vdW are close kin, so their agreement shows little. Gases are ideal, with their translation, rigid rotation, symmetry number and spin. Calculated vibrations are r²SCAN+rVV10's harmonic ones, of the whole molecule and of the surface's light atoms that it engages. A small imaginary one counts as real, and any under 50 cm⁻¹ is raised to that. Estimated vibrations come from a rule of ours, which turns a gas's rigid motions into soft vibrations and is fitted to calculated ones, so their prefactors are only typical ones. On 919 calculated states, most of them outside that fit, it misses the free energy's thermal part by 12% on average (about 13-fold in a rate at 280 °C), and by far more with bulky ligands, so it's shifted to match a like calculated state where there is one. For a bulky precursor that is bonded or reacting on an insulator's layer, that shift instead comes from fits of ours to how tightly its structure is held, made on about 4,000 calculated states. With each face left out in turn, they miss those states' thermal part by 5% on average (about threefold in a rate at 250 °C). They're less sure in the most crowded states, and at a top that is no saddle. Every site is taken to cover 0.2 nm², to match the calculated one, to ignore its neighbours and to trap each molecule that strikes it while it's empty. Desorption follows from that by detailed balance. “At once” marks a constant over kT/h, about 10¹³ s⁻¹, where this theory fails and no spread is given. A reaction's rate is how fast an unreacted site is converted for good, if that were its only reaction. A product can fall back until its by-product leaves, or until a further step uses it up, which is assumed to take a second. Only the time that a site spends unreacted is counted, so a rate can exceed that step's. A reaction with no barrier, whose product lies below the bound molecule, is taken straight from the gas, with no wait as that molecule, so its rate is an upper limit. A layer's group that leaves as a molecule counts as lost only once it's in the gas. The rate includes the wait for a molecule, so it can't exceed the collisions, and methods that all reach that limit may still differ on the barrier. Tunnelling, other conformers and a weakly bound molecule's free gliding are left out, so the spread isn't the whole error. These are single steps on an ideal face, and not rates of growth.", "celsius": [150, 250, 350], "pressures_Pa": {"precursor": 10, "inhibitor": 100, "co-reactant": 100}}, "surfaces": {"oxidised W": {"is": "amorphous WO₃ with 4.1 OH per nm² (a model of tungsten's native oxide)", "note": "This is one patch of 1.5 nm² of one glass, whose sites differ from each other and from other patches'. All of its W is W(VI), where a real native oxide has lower oxides and the metal beneath it, which can take or give electrons.", "slab's_band_edges_from_the_vacuum_eV": {"r²SCAN+rVV10": {"highest_filled": -8.19, "lowest_empty": -5.36}, "HSE06-D3(BJ)": {"highest_filled": -8.97, "lowest_empty": -5.14}}}, "HfO₂": {"is": "amorphous HfO₂ with 6.7 OH per nm²", "note": "This is one patch of 1.2 nm² of one glass, whose sites differ from each other and from other patches'.", "slab's_band_edges_from_the_vacuum_eV": {"r²SCAN+rVV10": {"highest_filled": -5.69, "lowest_empty": -1.4}, "HSE06-D3(BJ)": {"highest_filled": -6.39, "lowest_empty": -1.07}}}}, "precursor_on_the_clean_surfaces": {"oxidised W": {"cell": "1.46 nm², 105 atoms before the gas, 1×1 k-points and 540 eV", "doubts": ["Some of these results are doubtful; see the notes after them."], "whole_molecule": {"held_by": "1 bond between its Hf and the face's O and 1 bond between its N and the face's W", "shortest_distances_Å": {"its Hf to the face's O": 2.21, "its N to the face's W": 2.15}, "its_most_stretched_bond": "Hf–N, by 12%", "bader_charge_of_the_bound_molecule_e": 0.33, "binding_energy_eV": {"r²SCAN+rVV10": -1.95, "rev-vdW-DF2": -1.63, "optB88-vdW": -2.04, "HSE06-D3(BJ)": -1.67, "spread": "0.41 eV (21%)"}, "vibrations": "calculated", "desorption": {"log10_rate_constant_per_second": {"r²SCAN+rVV10": [0.3, 4.4, 7.1], "rev-vdW-DF2": [4.1, 7.5, 9.7], "optB88-vdW": [-0.8, 3.5, 6.4], "HSE06-D3(BJ)": [3.7, 7.1, 9.5], "spread": [4.9, 4.0, 3.3]}}}, "fastest_reaction_by_r²SCAN+rVV10_at_250_C": {"equation": "Hf(NMe₂)₄ → HfC₈H₂₄N₄(H₂)*, with what it took from the face in brackets", "doubts": ["Some of these results are doubtful; see the notes after them."], "sort": "a reaction in which the face's O–H bond parts", "bader_charge_of_the_gas's_atoms_at_its_end_e": 0.83, "reaction_energy_eV": {"r²SCAN+rVV10": -3.5, "rev-vdW-DF2": -3.1, "optB88-vdW": -3.56, "HSE06-D3(BJ)": -3.72, "ωB97M-V": -3.63, "spread": "0.62 eV (18%)"}, "vibrations": "calculated", "notes_on_the_results": {"doubts": ["No barrier was found on the path to its product, so its rate is an upper limit."]}}, "other_reactions": [{"equation": "Hf(NMe₂)₄ → Hf(NMe₂)₃* + NMe₂*", "doubts": ["Some of these results are doubtful; see the notes after them."], "r²SCAN+rVV10": {"reaction_energy_eV": -2.1}, "notes_on_the_results": {"doubts": ["At 250 °C its product mostly falls back.", "Another proposed path, which might be lower, came to nothing in DFT."]}}, {"equation": "O–H* + Hf(NMe₂)₄ → O–Hf(NMe₂)₃* + HNMe₂, with further changes of bonds", "doubts": ["Some of these results are doubtful; see the notes after them."], "notes_on_the_results": {"doubts": ["Its top is a constrained structure, and no saddle.", "A neighbouring proton served, and at the path's end its group hasn't got the reacting group's own in return.", "Bonds other than its own changed too, and the energies include that."]}}], "notes_on_the_results": {"doubts": ["D3's coefficients for W switch near these structures, by a step of about 0.13 eV for each such atom, so HSE06-D3(BJ)'s values are less sure."]}}, "HfO₂": {"cell": "1.19 nm², 105 atoms before the gas, 1×1 k-points and 540 eV", "doubts": ["Some of these results are doubtful; see the notes after them."], "whole_molecule": {"held_by": "1 bond between its Hf and the face's O, 1 bond between its N and the face's Hf and 1 hydrogen bond between its N and the face's H", "shortest_distances_Å": {"its Hf to the face's O": 2.13, "its N to the face's Hf": 2.33, "its N to the face's H": 1.88}, "its_most_stretched_bond": "Hf–N, by 11%", "bader_charge_of_the_bound_molecule_e": 0.07, "binding_energy_eV": {"r²SCAN+rVV10": -2.19, "rev-vdW-DF2": -1.83, "optB88-vdW": -2.14, "HSE06-D3(BJ)": -2.18, "ωB97M-V": -2.24, "spread": "0.41 eV (19%)"}, "vibrations": "calculated", "desorption": {"log10_rate_constant_per_second": {"r²SCAN+rVV10": [-2.5, 5.5], "rev-vdW-DF2": [1.7, 5.7, 8.3], "optB88-vdW": [-1.9, 2.7, 5.9], "HSE06-D3(BJ)": [-2.4, 2.3, 5.5], "ωB97M-V": [-3.2, 1.7, 5.0]}}}, "fastest_reaction_by_r²SCAN+rVV10_at_250_C": {"equation": "O–H* + Hf(NMe₂)₄ → O–Hf(NMe₂)₃* + HNMe₂", "doubts": ["Some of these results are doubtful; see the notes after them."], "sort": "exchange of its NMe₂ with the face's O–H", "lengths_at_its_top_Å": {"O–H, parting": 1.1, "H–N, forming": 1.5, "Hf–O, forming": 2.56}, "desorption_barrier_of_the_by_product_eV": {"r²SCAN+rVV10": 1.08, "rev-vdW-DF2": 0.94, "optB88-vdW": 1.08, "HSE06-D3(BJ)": 0.92, "ωB97M-V": 1.17, "spread": "0.25 eV (23%)"}, "vibrations": "calculated and estimated", "notes_on_the_results": {"doubts": ["Another proposed path, which might be lower, came to nothing in DFT."]}}, "other_reactions": [{"equation": "Hf(NMe₂)₄ → HfC₈H₂₄N₄(H)*, with what it took from the face in brackets", "no_result": "DFT followed it, but its top, its product or its rate was unsound, so its values are left out. As calculated it wasn't clearly faster than those that are given, though it might be."}, {"equation": "Hf(NMe₂)₄ → Hf(NMe₂)₃* + NMe₂*", "no_result": "DFT followed it, but its top, its product or its rate was unsound, so its values are left out. As calculated it wasn't clearly faster than those that are given, though it might be."}], "notes_on_the_results": {"doubts": ["The face has rearranged under the bound molecule, in that 1 of its Hf–O bonds parted. The binding includes that, and no barrier to it was searched for."]}}}, "inhibitor_on_the_clean_surfaces": {"oxidised W": {"cell": "1.46 nm², 105 atoms before the gas, 1×1 k-points and 540 eV", "doubts": ["Some of these results are doubtful; see the notes after them."], "whole_molecule": {"held_by": "2 hydrogen bonds between its O and the face's H", "shortest_distances_Å": {"its O to the face's H": 1.56}, "bader_charge_of_the_bound_molecule_e": 0.1, "binding_energy_eV": {"r²SCAN+rVV10": -1.26, "rev-vdW-DF2": -1.13, "optB88-vdW": -1.41, "HSE06-D3(BJ)": -1.22, "ωB97M-V": -1.26, "spread": "0.28 eV (22%)"}, "vibrations": "calculated", "desorption": {"log10_rate_constant_per_second": {"r²SCAN+rVV10": [6.2, 8.8, 10.6], "rev-vdW-DF2": [7.7, 10.0, 11.6], "optB88-vdW": [4.3, 9.3], "HSE06-D3(BJ)": [6.6, 9.2, 10.9], "ωB97M-V": [6.2, 8.8, 10.6]}}}, "fastest_reaction_by_r²SCAN+rVV10_at_250_C": {"equation": "O–H* + Si(nPr)(OMe)₃ → O–Si(nPr)(OMe)₂* + MeOH", "doubts": ["Its top is the highest structure on the lowest way through all that DFT's search calculated, and may be no true saddle.", "Some of these results are doubtful; see the notes after them."], "sort": "exchange of its OMe with the face's O–H", "lengths_at_its_top_Å": {"Si–O, parting": 1.78, "H–O, forming": 1.02, "Si–O, forming": 2.29}, "reaction_energy_with_the_by_product_in_the_gas_eV": {"r²SCAN+rVV10": -0.79, "rev-vdW-DF2": -0.71, "optB88-vdW": -0.94, "HSE06-D3(BJ)": -0.82, "ωB97M-V": -0.85, "spread": "0.23 eV (29%)"}, "the_same_with_the_product_settled_to_a_lower_form_which_the_rates_do_not_use_eV": {"r²SCAN+rVV10": -0.96, "rev-vdW-DF2": -0.86, "optB88-vdW": -1.09, "HSE06-D3(BJ)": -0.99, "ωB97M-V": -1.0, "spread": "0.23 eV (24%)"}, "desorption_barrier_of_the_by_product_eV": {"r²SCAN+rVV10": 0.96, "rev-vdW-DF2": 0.85, "optB88-vdW": 0.93, "HSE06-D3(BJ)": 0.76, "ωB97M-V": 0.82, "spread": "0.20 eV (21%)"}, "vibrations": "calculated and estimated", "log10_prefactor_per_second_at_250_C": 11.2, "notes_on_the_results": {"doubts": ["An approximate top stands in for its transition state, so its rate is rough."]}}, "other_reactions": [{"equation": "Si(nPr)(OMe)₃ → Si(nPr)(OMe)₂* + OMe*", "doubts": ["Some of these results are doubtful; see the notes after them."], "r²SCAN+rVV10": {"reaction_energy_eV": -1.35}, "notes_on_the_results": {"doubts": ["At 250 °C its product mostly falls back.", "Its saddle is DFT's version of a proposed path's top, and wasn't joined to the reactants and the product, so a higher one may lie on the way."]}}], "notes_on_the_results": {"doubts": ["D3's coefficients for W switch near these structures, by a step of about 0.13 eV for each such atom, so HSE06-D3(BJ)'s values are less sure."]}}, "HfO₂": {"cell": "1.19 nm², 105 atoms before the gas, 1×1 k-points and 540 eV", "whole_molecule": {"held_by": "1 bond between its O and the face's Hf and 1 hydrogen bond between its O and the face's H", "shortest_distances_Å": {"its O to the face's Hf": 2.37, "its O to the face's H": 1.99}, "bader_charge_of_the_bound_molecule_e": 0.01, "binding_energy_eV": {"r²SCAN+rVV10": -1.54, "rev-vdW-DF2": -1.2, "optB88-vdW": -1.58, "HSE06-D3(BJ)": -1.63, "ωB97M-V": -1.67, "spread": "0.47 eV (31%)"}, "vibrations": "calculated", "desorption": {"log10_prefactor_per_second_at_250_C": 20.7, "log10_rate_constant_per_second": {"r²SCAN+rVV10": [3.7, 7.0, 9.2], "rev-vdW-DF2": [7.8, 10.3, 12.0], "optB88-vdW": [3.3, 6.7, 8.9], "HSE06-D3(BJ)": [2.7, 6.2, 8.5], "ωB97M-V": [5.7, 8.1]}}}, "fastest_reaction_by_r²SCAN+rVV10_at_250_C": {"equation": "O–H* + Si(nPr)(OMe)₃ → O–Si(nPr)(OMe)₂* + MeOH", "sort": "exchange of its OMe with the face's O–H", "lengths_at_its_top_Å": {"O–H, parting": 1.24, "Si–O, parting": 1.88, "H–O, forming": 1.19, "Si–O, forming": 1.64}, "reaction_energy_with_the_by_product_in_the_gas_eV": {"r²SCAN+rVV10": -0.8, "rev-vdW-DF2": -0.69, "optB88-vdW": -0.84, "HSE06-D3(BJ)": -0.94, "ωB97M-V": -0.83, "spread": "0.25 eV (31%)"}, "the_same_with_the_product_settled_to_a_lower_form_which_the_rates_do_not_use_eV": {"r²SCAN+rVV10": -1.09, "rev-vdW-DF2": -0.87, "optB88-vdW": -1.13, "HSE06-D3(BJ)": -1.22, "ωB97M-V": -1.2, "spread": "0.35 eV (32%)"}, "desorption_barrier_of_the_by_product_eV": {"r²SCAN+rVV10": 1.14, "rev-vdW-DF2": 1.02, "optB88-vdW": 1.12, "HSE06-D3(BJ)": 1.05, "ωB97M-V": 1.12, "spread": "0.12 eV (11%)"}, "vibrations": "calculated", "log10_prefactor_per_second_at_250_C": 10.9}, "other_reactions": [{"equation": "Si(nPr)(OMe)₃ → Si(nPr)(OMe)₂* + OMe*, with further changes of bonds", "r²SCAN+rVV10": {"reaction_energy_eV": -1.93}, "notes_on_the_results": {"doubts": ["At 250 °C its product mostly falls back.", "Bonds other than its own changed too, and the energies include that.", "A path with a saddle 0.19 eV lower was passed over, for its poorer product or its other stages."]}}]}}, "inhibitor_layers": {"oxidised W": {"form": "a layer of SiC₅H₁₃O₂ from Si(nPr)(OMe)₃, held by Si–O bonds, in place of some of the face's H (Si(nPr)(OMe)₃ + H* → SiC₅H₁₃O₂* + CH₄O)", "doubts": ["Some of these results are doubtful; see the notes after them."], "molecules_in_the_cell": 3, "molecules_per_nm2": 2.0, "height_Å": 4.8, "bonds_to_the_face": {"Si–O": {"for_each_molecule": 1.0, "mean_Å": 1.64}}, "hydrogen_bonds": {"the face's O–H to its O": {"for_each_molecule": 0.3, "mean_Å": 1.74}}, "share_of_the_face_hidden_from_above": 0.86, "widest_opening_from_above_Å": 1.9, "widest_opening_with_one_missing_Å": 4.7, "face's_protons_left_in_the_cell": {"O–H": 3}, "energy_of_adding_the_first_eV": {"r²SCAN+rVV10": -0.96, "rev-vdW-DF2": -0.84, "optB88-vdW": -1.08, "HSE06-D3(BJ)": -0.95, "ωB97M-V": -0.99, "spread": "0.24 eV (25%)"}, "loss_by_heat": {"equation": "C₅H₁₃O₃Si* + H* → C₅H₁₄O₃Si", "doubts": ["Some of these results are doubtful; see the notes after them."], "reaction_energy_with_the_by_product_in_the_gas_eV": {"r²SCAN+rVV10": 2.54, "rev-vdW-DF2": 2.21, "optB88-vdW": 2.65, "HSE06-D3(BJ)": 2.22, "ωB97M-V": 2.7, "spread": "0.49 eV (19%)"}, "vibrations": "calculated", "log10_rate_per_molecule_per_second": {"r²SCAN+rVV10": [-9.8, -5.5, -2.6], "rev-vdW-DF2": [-7.6, -3.7, -1.1], "optB88-vdW": [-10.2, -4.6, -1.5], "HSE06-D3(BJ)": [-8.5, -4.5, -1.7], "ωB97M-V": [-11.6, -6.9, -3.7], "spread": [4.0, 3.2, 2.6]}, "notes_on_the_results": {"doubts": ["D3's coefficients for W switch near these structures, by a step of about 0.13 eV for each such atom, so HSE06-D3(BJ)'s values are less sure.", "The layer is crowded, in that its weakest molecule gains 0.3 eV less than a lone one in r²SCAN+rVV10. Any one molecule's loss can relieve that, so a fast loss may only thin the layer."]}}, "loss_by_H₂O": {"equation": "C₅H₁₃O₂Si* + H₂O → C₅H₁₄O₃Si + H*", "doubts": ["Some of these results are doubtful; see the notes after them."], "reaction_energy_with_the_by_product_in_the_gas_eV": {"r²SCAN+rVV10": 0.92, "rev-vdW-DF2": 0.85, "optB88-vdW": 1.22, "HSE06-D3(BJ)": 1.11, "ωB97M-V": 1.08, "spread": "0.37 eV (40%)"}, "vibrations": "calculated", "log10_rate_per_molecule_per_second": {"r²SCAN+rVV10": [-5.9, -4.6, -3.6], "rev-vdW-DF2": [-7.2, -5.6, -4.5], "optB88-vdW": [-7.2, -5.6, -4.5], "HSE06-D3(BJ)": [-8.7, -6.8, -5.5], "ωB97M-V": [-5.7, -4.6]}, "notes_on_the_results": {"doubts": ["D3's coefficients for W switch near these structures, by a step of about 0.13 eV for each such atom, so HSE06-D3(BJ)'s values are less sure.", "The layer is crowded, in that its weakest molecule gains 0.3 eV less than a lone one in r²SCAN+rVV10. Any one molecule's loss can relieve that, so a fast loss may only thin the layer."]}}, "notes_on_the_results": {"doubts": ["D3's coefficients for W switch near these structures, by a step of about 0.13 eV for each such atom, so HSE06-D3(BJ)'s values are less sure."]}}, "HfO₂": {"form": "a layer of SiC₅H₁₃O₂ from Si(nPr)(OMe)₃, held by Si–O bonds, in place of some of the face's H (Si(nPr)(OMe)₃ + H* → SiC₅H₁₃O₂* + CH₄O)", "molecules_in_the_cell": 3, "molecules_per_nm2": 2.5, "height_Å": 4.5, "bonds_to_the_face": {"Si–O": {"for_each_molecule": 1.0, "mean_Å": 1.61}, "O–Hf": {"for_each_molecule": 0.7, "mean_Å": 2.52}}, "hydrogen_bonds": {"the face's O–H to its O": {"for_each_molecule": 0.7, "mean_Å": 1.82}}, "share_of_the_face_hidden_from_above": 0.96, "widest_opening_from_above_Å": 1.4, "widest_opening_with_one_missing_Å": 4.1, "face's_protons_left_in_the_cell": {"O–H": 5}, "energy_of_adding_the_first_eV": {"r²SCAN+rVV10": -1.0, "rev-vdW-DF2": -0.85, "optB88-vdW": -1.1, "HSE06-D3(BJ)": -1.19, "ωB97M-V": -1.07, "spread": "0.34 eV (34%)"}, "loss_by_heat": {"equation": "C₅H₁₃O₃Si* + H* → C₅H₁₄O₃Si", "doubts": ["Some of these results are doubtful; see the notes after them."], "note": "In r²SCAN+rVV10 its top is crossed far faster than this, and the rate is set by the escape of what leaves.", "reaction_energy_with_the_by_product_adsorbed_eV": {"r²SCAN+rVV10": 1.12, "rev-vdW-DF2": 0.99, "optB88-vdW": 1.06, "HSE06-D3(BJ)": 1.07, "ωB97M-V": 1.21, "spread": "0.22 eV (20%)"}, "reaction_energy_with_the_by_product_in_the_gas_eV": {"r²SCAN+rVV10": 2.25, "rev-vdW-DF2": 1.91, "optB88-vdW": 2.3, "ωB97M-V": 2.36}, "vibrations": "calculated", "log10_rate_per_molecule_per_second": {"r²SCAN+rVV10": [-3.9, 1.1, 4.4], "rev-vdW-DF2": [0.2, 4.3, 6.5], "optB88-vdW": [-4.5, 0.5, 3.9], "HSE06-D3(BJ)": [-3.2, 1.6, 4.8], "ωB97M-V": [-5.2, 0.0, 3.4], "spread": [5.4, 4.3, 3.1]}, "notes_on_the_results": {"doubts": ["A stretch of its way has no located saddle, and a higher one may lie there.", "The layer is crowded, in that its weakest molecule gains 0.5 eV less than a lone one in r²SCAN+rVV10. Any one molecule's loss can relieve that, so a fast loss may only thin the layer."]}}, "loss_by_H₂O": {"equation": "C₅H₁₃O₃Si* + H₂O → C₅H₁₄O₃Si + OH*", "doubts": ["Some of these results are doubtful; see the notes after them."], "reaction_energy_with_the_by_product_in_the_gas_eV": {"r²SCAN+rVV10": 0.92, "rev-vdW-DF2": 0.76, "optB88-vdW": 1.06, "HSE06-D3(BJ)": 0.99, "ωB97M-V": 1.02, "spread": "0.30 eV (33%)"}, "vibrations": "calculated", "log10_rate_per_molecule_per_second": {"r²SCAN+rVV10": [-0.5, -0.1, 0.2], "rev-vdW-DF2": [-1.5, -0.9, -0.6], "optB88-vdW": [-1.6, -0.5, -0.2], "HSE06-D3(BJ)": [-1.9, -1.3, -0.9], "ωB97M-V": [-1.8, -1.2, -0.7], "spread": [1.4, 1.2, 1.1]}, "notes_on_the_results": {"doubts": ["The layer is crowded, in that its weakest molecule gains 0.5 eV less than a lone one in r²SCAN+rVV10. Any one molecule's loss can relieve that, so a fast loss may only thin the layer."]}}}}, "precursor_on_a_full_layer": {"oxidised W": {"cell": "1.46 nm², with 165 atoms in the slab and its layer, 1×1 k-points and a cutoff of 540 eV", "doubts": ["Some of these results are doubtful; see the notes after them."], "not_searched": ["The layer leaves no site for a reaction in which the face's O–H bond parts.", "The clean face's reaction Hf(NMe₂)₄ → Hf(NMe₂)₃* + NMe₂* wasn't searched here."], "whole_molecule": {"held_by": "bonding of its Hf to an inhibitor's O", "shortest_distances_Å": {"its Hf to an inhibitor's O": 2.47}, "height_of_its_Hf_above_the_undisturbed_layer's_highest_heavy_atom_Å": 0.0, "bader_charge_of_the_bound_molecule_e": 0.25, "binding_energy_eV": {"r²SCAN+rVV10": -0.65, "rev-vdW-DF2": -0.4, "optB88-vdW": -0.81, "HSE06-D3(BJ)": -0.62, "spread": "0.41 eV (63%)"}, "vibrations": "estimated", "desorption": {"log10_rate_constant_per_second": {"r²SCAN+rVV10": ["at once", "at once", "at once"], "rev-vdW-DF2": ["at once", "at once", "at once"], "optB88-vdW": ["at once", "at once", "at once"], "HSE06-D3(BJ)": ["at once", "at once", "at once"]}}}, "notes_on_the_results": {"doubts": ["D3's coefficients for W switch near these structures, by a step of about 0.14 eV for each such atom, so HSE06-D3(BJ)'s values are less sure."]}}, "HfO₂": {"note": "These take the layer as given, though r²SCAN+rVV10 doesn't show it to stay at 250 or 350 °C.", "cell": "1.19 nm², with 165 atoms in the slab and its layer, 1×1 k-points and a cutoff of 540 eV", "not_searched": ["The clean face's reaction Hf(NMe₂)₄ → Hf(NMe₂)₃* + NMe₂* wasn't searched here."], "whole_molecule": {"held_by": "no bond or hydrogen bond, going by distances", "shortest_distances_Å": {"its Hf to an inhibitor's H": 3.48}, "bader_charge_of_the_bound_molecule_e": 0.01, "binding_energy_eV": {"r²SCAN+rVV10": -0.69, "rev-vdW-DF2": -0.58, "optB88-vdW": -0.91, "HSE06-D3(BJ)": -0.7, "ωB97M-V": -0.78, "spread": "0.33 eV (48%)"}, "vibrations": "estimated", "desorption": {"log10_rate_constant_per_second": {"r²SCAN+rVV10": [12.2, "at once", "at once"], "rev-vdW-DF2": ["at once", "at once", "at once"], "optB88-vdW": [9.5, 11.4, 12.6], "HSE06-D3(BJ)": [12.1, "at once", "at once"], "ωB97M-V": [11.1, 12.6, "at once"]}}}, "fastest_reaction_by_r²SCAN+rVV10_at_250_C": {"equation": "Hf(NMe₂)₄ → HfC₈H₂₄N₄(H)*, with what it took from the face in brackets", "doubts": ["Some of these results are doubtful; see the notes after them."], "sort": "a reaction in which the face's O–H bond parts", "lengths_at_its_top_Å": {"O–H, parting": 1.23, "N–H, forming": 1.33}, "reaction_energy_eV": {"r²SCAN+rVV10": -0.09, "rev-vdW-DF2": 0.19, "optB88-vdW": -0.28, "HSE06-D3(BJ)": 0.15, "ωB97M-V": -0.33, "spread": "0.52 eV"}, "vibrations": "estimated", "log10_prefactor_per_second_at_250_C": 8.8, "notes_on_the_results": {"doubts": ["By r²SCAN+rVV10 at 250 °C its product mostly falls back, so its rate rests on the assumed further step, and would be higher if that is quicker.", "Its saddle wasn't followed down to the reactants and the products.", "Other bonds changed too, or an inhibitor was pushed up, and the energies include that."]}}, "other_reactions": [{"equation": "O–H* + Hf(NMe₂)₄ → O–Hf(NMe₂)₃* + HNMe₂", "doubts": ["Some of these results are doubtful; see the notes after them."], "r²SCAN+rVV10": {"reaction_energy_with_the_by_product_in_the_gas_eV": 0.44}, "notes_on_the_results": {"doubts": ["Its saddle wasn't followed down to the reactants and the products.", "Other bonds changed too, or an inhibitor was pushed up, and the energies include that."]}}]}}, "precursor_on_a_layer_with_one_molecule_missing": {"oxidised W": {"cell": "1.46 nm², with 145 atoms in the slab and its layer, 1×1 k-points and a cutoff of 540 eV", "doubts": ["Some of these results are doubtful; see the notes after them."], "not_searched": ["The clean face's reaction Hf(NMe₂)₄ → Hf(NMe₂)₃* + NMe₂* wasn't searched here."], "whole_molecule": {"held_by": "no bond or hydrogen bond, going by distances", "shortest_distances_Å": {"its H to the face's O": 2.3}, "height_of_its_Hf_above_the_undisturbed_layer's_highest_heavy_atom_Å": 0.3, "bader_charge_of_the_bound_molecule_e": 0.16, "binding_energy_eV": {"r²SCAN+rVV10": -1.08, "rev-vdW-DF2": -1.01, "optB88-vdW": -1.42, "HSE06-D3(BJ)": -1.13, "spread": "0.41 eV (38%)"}, "vibrations": "estimated", "desorption": {"log10_prefactor_per_second_at_250_C": 19.1, "log10_rate_constant_per_second": {"r²SCAN+rVV10": [7.6, 9.8, 11.3], "rev-vdW-DF2": [8.4, 10.5, 11.8], "optB88-vdW": [3.5, 6.5, 8.5], "HSE06-D3(BJ)": [6.9, 9.3, 10.8], "spread": [4.9, 4.0, 3.3]}}}, "notes_on_the_results": {"doubts": ["D3's coefficients for W switch near these structures, by a step of about 0.14 eV for each such atom, so HSE06-D3(BJ)'s values are less sure."]}}}, "comparison": {"about": "These are calculated steps on ideal slabs, and no forecast of whether or where a film grows, even where the methods agree. A rule that we built on such steps called 22 of 50 published cases of selective deposition rightly (44%), where always saying “no selectivity” gets 25. What follows comes from the same states as the rates above. The precursor's uptake is how often an empty site gains it for at least a second. Where the bound molecule stays that long, every collision is assumed to count, less any that a calculated saddle before that state turns back. Otherwise it's the collisions times the chance of its likeliest reaction that leaves its central atom there. It has a range where a product can fall back or carry that atom off, or where the whole molecule, if it ignored its neighbours, would fill most sites but leaves within a second, as the further step that uses that state up takes a second or no time. Where r²SCAN+rVV10 has a by-product leave within that second, its calculated exit is the further step, and gives no range. By our own criterion the inhibitor stays where a lone molecule takes the layer's form within 100 s at 100 Pa, and then can't return to the gas within a second. A form that loses an H to a metal, or an acidic one to a bare metallic nitride's N or a metal's adsorbed O (whose hop to the metal is assumed), stays instead unless it's over 0.2 eV uphill in free energy, with that H adsorbed or gone as H₂ at 0.1 Pa, and always where we lack the H's energy. The layer is then taken to be complete, unless heat removes one of its molecules, or takes one over the top of a scission on a metal (other than a β hydrogen's), within a second, which may only thin it, and the precursor then has no rate. Nor has it where a form that wouldn't last crosses such a top, or loses one of two fragments other than H, sooner than it returns to the gas. Otherwise, where no form stays the surface is taken to be clean, though a few molecules may still break there, and where only another form does, whose layer wasn't calculated, the precursor has no rate. A layer is full by our own cut-off on what a further molecule gains, and a missing molecule's site is as it was before the inhibitor came. Further bonds, cross-links and reactions of a molecule's leftover ligands are left out, and only a few sorts of loss were searched. A form that has given off a by-product is assumed not to return, though on a hydroxylated oxide it might, by taking a neighbouring OH's proton.", "the_inhibitor's_fate": {"oxidised W": {"r²SCAN+rVV10": ["stays", "stays", "stays"], "rev-vdW-DF2": ["stays", "stays", "stays"], "optB88-vdW": ["stays", "stays", "stays"], "HSE06-D3(BJ)": ["stays", "stays", "stays"], "ωB97M-V": ["stays", "stays", "stays"]}, "HfO₂": {"r²SCAN+rVV10": ["stays", "thins or decomposes", "thins or decomposes"], "rev-vdW-DF2": ["thins or decomposes", "thins or decomposes", "thins or decomposes"], "optB88-vdW": ["stays", "thins or decomposes", "thins or decomposes"], "HSE06-D3(BJ)": ["stays", "thins or decomposes", "thins or decomposes"], "ωB97M-V": ["stays", "stays", "thins or decomposes"]}}, "log10_of_the_precursor's_uptake_on_oxidised W_over_that_on_HfO₂": {"without the inhibitor": {"r²SCAN+rVV10": [0.0, 0.0, 0.0], "rev-vdW-DF2": [0.0, 0.0, -0.2], "optB88-vdW": [0.0, 0.0, 0.0], "HSE06-D3(BJ)": [0.0, 0.0, 0.0], "spread": [0.0, 0.0, 0.2]}}, "at_250_C": {"the inhibitor": "By r²SCAN+rVV10, on oxidised W the inhibitor stays, and on HfO₂ it thins or decomposes. On oxidised W the inhibitor's own barrier is rough, as its top is no saddle. On oxidised W each of its molecules keeps a reactive group on its Si, whose further reactions are left out. On HfO₂ heat removes a better-held molecule of the layer in very roughly 10^-1 s (C₅H₁₃O₃Si* + H* → C₅H₁₄O₃Si, +2.2 eV), which may only thin it, as it's crowded. What that leaves can differ from the calculated gap. On HfO₂ H₂O removes a better-held molecule of the layer in about 10^0 s (C₅H₁₃O₃Si* + H₂O → C₅H₁₄O₃Si + OH*, +0.9 eV), which may only thin it, as it's crowded. What that leaves can differ from the calculated gap. By ωB97M-V, on HfO₂ it stays.", "without the inhibitor": "By r²SCAN+rVV10, on oxidised W the precursor is taken up by reacting (Hf(NMe₂)₄ → HfC₈H₂₄N₄(H₂)*, with what it took from the face in brackets), at about 10^4 s⁻¹. On oxidised W DFT didn't search for a barrier on the way to that path's start, so the rate may be too high. On HfO₂ the precursor is taken up by reacting (O–H* + Hf(NMe₂)₄ → O–Hf(NMe₂)₃* + HNMe₂), at about 10^4 s⁻¹. Its calculated uptake is within tenfold on the two by all 4 methods. It's over 1 s⁻¹ on both by all 4 methods."}}}